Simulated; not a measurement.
{"material": "amorphous SiO₂/largely crystalline HfO₂ with an oxide layer of 50% Hg and 50% La", "family": "dipole layers between amorphous silica and largely crystalline hafnia", "design": {"dopant": "La", "codopant": "Hg", "share": 50}, "added_cations_1e14_per_cm2": {"Hg": 3.63, "La": 3.63}, "method": "Learned potentials made this structure. NEP89 quenched the two films, and PET-MAD relaxed them, and then, with every mass set to 25 u, melted the middle of the stack at 5000 K, held it at 3200 K for 4.5 ps, cooled it to 1400 K in 9 ps and then to 100 K, and relaxed it. r²SCAN at 500 eV (PAW, Γ point, dipole correction) then relaxed it for up to 12 steps, towards 0.12 eV/Å. Atoms tagged 0 stayed where the potentials put them, and those tagged 2 moved as one body. The undoped stacks' and crystalline oxides' values were calculated beforehand in the DFT code, with the same PAW files. A threshold shift is the vacuum step of a blank, which is the same stack with a layer of HfO₂, less this stack's.", "check_against_measurements": "This method missed its check: for six elements, differences between mean shifts were 0.32 V off, where 0.25 was allowed and predicting no change gives 0.44. That supports a large change's direction, and not its size. The other quantities are unchecked. No measured shift was compared for Hg.", "limits": "There is no silicon channel, gate metal or fixed charge, and the layer was put at the interface by hand. The potentials have no explicit long-range electrostatics. PET-MAD's energies favour large dipoles more than r²SCAN's do, so it probably exaggerates differences between layers. The slab's free faces can set its gap. The melt's height is fixed by an assumed volume for each oxide, which the added thickness mostly repeats.", "note": "This is one small glass. Its step scatters from glass to glass by 0.6 to 1.2 V, depending on the layer, so only the mean of many is a prediction. A state's shares are as the DFT code divides it among the atoms, and another division would give other shares.", "zero_of_the_shifts": "The blank only adds HfO₂ to HfO₂, which should shift nothing, yet its vacuum step lies 0.26 ± 0.05 V from that of the stack with no layer, for an unknown cause. So the zero of these shifts is unsure by about that much, and those from the blank were mostly more negative than the measured ones.", "r2SCAN": {"vacuum_step_hafnia_less_silica_eV": -0.561, "slab_gap_eV": 3.185, "highest_filled_state_shares": {"O": 0.93, "Si": 0.0, "Hf": 0.03, "La": 0.03, "Hg": 0.01}, "lowest_empty_state_shares": {"O": 0.56, "Si": 0.02, "Hf": 0.07, "La": 0.04, "Hg": 0.3}, "threshold_shift_V": -1.009, "largest_force_left_eV_per_angstrom": 0.082, "dopants": {"Hg": {"effective_coordination_number": 2.03, "oxygen_bond_angstrom": 2.007, "share_of_its_oxygens_on_Si": 0.38, "share_of_its_oxygens_on_Hf": 0.38}, "La": {"effective_coordination_number": 5.22, "oxygen_bond_angstrom": 2.412, "share_of_its_oxygens_on_Si": 0.28, "share_of_its_oxygens_on_Hf": 0.61}}, "Si_O_Si_bridges": 43, "oxygens_on_one_Si": 10, "O_O_bonds": 0}, "structure_from_the_learned_potentials": {"cell_angstrom": [10.5, 10.5, 29.0], "elements": "O Si Si O O Si Si O O Si O O O O O O Si Si O O O O O Si O O O O O Si O O Si Si Si O O O O O Si O Si O O Si O Si O O O O O O Si Si Si O Si O Si O O O O O Si Si Si O O O O O O O Hf O O Hf Hf O Hf O Hf O O Hf O O O Hf O O Hf O Hf O O Hf O O O O Hf O O O Hf Hf O O O Hf O Hf O Hf O O O Hf O Hf O Hf O O O Hf O O Hf O O Hf O Hf O O O Hf O O La Hg La La La O Hg O O O O Hg O O Hg O O O", "tags": "011101101001001000001100111100000101100011010011010001100011010011011000122121121211212112122221111211222212211222212111211221121211122122112122111111111111111111", "positions_angstrom": [[3.617, 1.126, 7.217], [0.091, 2.117, 11.189], [8.042, 0.688, 11.625], [8.051, 0.864, 10.025], [2.63, 7.328, 5.39], [6.506, 6.015, 12.159], [3.117, 1.663, 11.346], [6.095, 4.151, 5.627], [5.878, 6.355, 13.573], [1.507, 3.139, 6.013], [9.418, 0.23, 5.844], [1.731, 8.164, 9.75], [2.141, 4.634, 5.774], [0.182, 6.115, 5.836], [6.138, 2.866, 9.97], [10.441, 2.784, 5.68], [6.279, 2.517, 5.817], [1.749, 6.162, 6.166], [7.219, 9.412, 6.696], [8.988, 1.961, 7.767], [3.3, 0.184, 11.937], [9.562, 1.192, 12.132], [2.459, 2.173, 5.116], [8.832, 9.543, 6.796], [6.547, 4.345, 12.076], [4.364, 8.631, 10.758], [10.117, 8.393, 11.398], [6.654, 4.65, 18.245], [9.32, 8.074, 6.4], [2.61, 7.685, 8.486], [4.846, 8.746, 6.157], [6.202, 2.205, 7.416], [6.778, 5.261, 6.618], [2.706, 9.884, 19.106], [9.443, 6.507, 6.772], [0.098, 1.338, 9.759], [6.867, 1.671, 12.185], [1.699, 2.822, 7.608], [9.465, 6.393, 8.403], [7.808, 2.2, 5.366], [8.756, 8.228, 12.351], [5.762, 6.443, 10.75], [3.26, 8.761, 5.933], [1.043, 6.129, 11.371], [5.09, 1.649, 5.101], [9.194, 1.832, 6.142], [2.978, 1.656, 9.737], [3.665, 9.099, 12.147], [9.324, 9.931, 8.295], [10.32, 4.926, 14.983], [3.969, 6.852, 8.799], [2.619, 8.9, 7.411], [6.53, 4.688, 8.117], [9.288, 8.299, 13.853], [5.965, 2.914, 11.569], [3.077, 2.262, 8.244], [6.088, 8.315, 7.063], [6.265, 6.781, 6.573], [1.097, 7.726, 11.161], [1.585, 2.054, 11.881], [3.602, 1.123, 5.586], [4.356, 2.613, 11.85], [8.343, 5.433, 6.273], [1.749, 6.509, 7.774], [7.888, 9.628, 12.058], [7.968, 6.831, 11.998], [5.746, 3.326, 8.494], [9.254, 0.893, 8.949], [5.087, 7.545, 9.794], [5.972, 8.356, 8.696], [3.092, 10.142, 5.083], [4.138, 3.494, 8.344], [2.32, 0.434, 14.991], [0.253, 8.023, 21.893], [0.302, 9.774, 23.848], [3.795, 7.346, 19.224], [1.668, 9.772, 22.373], [4.36, 1.676, 17.788], [4.154, 2.669, 20.094], [6.916, 2.765, 22.392], [0.052, 7.846, 19.717], [5.505, 1.02, 21.903], [5.46, 4.363, 19.774], [9.467, 9.83, 20.115], [9.508, 4.516, 23.484], [2.113, 8.437, 12.258], [8.36, 9.77, 23.913], [10.491, 4.66, 19.675], [1.388, 2.912, 20.234], [8.028, 4.515, 22.105], [6.389, 10.079, 15.589], [6.916, 6.266, 22.391], [3.103, 9.77, 23.908], [8.362, 6.27, 23.913], [1.667, 2.771, 22.37], [6.722, 9.896, 20.246], [5.397, 8.171, 19.838], [1.37, 4.535, 18.145], [10.058, 1.226, 15.096], [6.92, 9.767, 22.387], [1.615, 9.288, 20.155], [6.605, 2.716, 15.506], [5.546, 2.766, 23.864], [5.501, 4.515, 21.905], [1.666, 6.272, 22.373], [2.782, 8.023, 22.089], [10.018, 3.604, 11.133], [8.031, 8.017, 22.1], [9.506, 8.018, 23.483], [5.777, 1.278, 16.487], [2.737, 9.458, 17.565], [5.502, 8.011, 21.905], [8.361, 2.765, 23.917], [9.508, 1.019, 23.482], [5.547, 6.264, 23.864], [8.145, 9.789, 18.642], [0.251, 4.521, 21.892], [5.486, 1.206, 19.741], [0.414, 9.219, 15.724], [0.968, 7.349, 17.966], [0.304, 2.771, 23.849], [2.684, 2.923, 18.588], [6.689, 2.752, 20.276], [4.249, 4.519, 23.486], [5.546, 9.768, 23.854], [2.677, 6.278, 18.004], [1.328, 6.237, 20.264], [2.785, 1.02, 22.087], [9.198, 6.283, 20.029], [4.25, 8.018, 23.486], [3.875, 4.621, 18.537], [9.077, 8.088, 18.132], [0.02, 1.176, 19.726], [2.781, 4.524, 22.089], [0.302, 6.27, 23.85], [1.375, 0.208, 16.671], [0.256, 1.025, 21.891], [4.251, 1.018, 23.484], [6.873, 0.897, 18.088], [9.582, 2.832, 19.233], [8.033, 1.018, 22.097], [7.766, 6.303, 18.444], [3.104, 2.771, 23.9], [3.104, 6.273, 23.905], [10.028, 3.208, 16.621], [6.938, 4.696, 15.691], [9.995, 7.149, 16.045], [0.789, 10.196, 13.657], [5.224, 7.747, 15.34], [1.553, 2.278, 16.95], [8.32, 0.228, 15.219], [9.852, 0.462, 17.883], [9.367, 5.203, 17.772], [7.432, 6.579, 16.261], [4.409, 8.824, 13.49], [0.417, 5.398, 13.158], [6.4, 6.309, 20.202], [3.495, 6.624, 16.288], [9.789, 4.916, 9.638], [4.187, 9.991, 19.764], [1.952, 0.861, 18.953], [6.61, 8.21, 18.27]]}, "structure_after_r2SCAN": {"cell_angstrom": [10.5, 10.5, 29.0], "elements": "O Si Si O O Si Si O O Si O O O O O O Si Si O O O O O Si O O O O O Si O O Si Si Si O O O O O Si O Si O O Si O Si O O O O O O Si Si Si O Si O Si O O O O O Si Si Si O O O O O O O Hf O O Hf Hf O Hf O Hf O O Hf O O O Hf O O Hf O Hf O O Hf O O O O Hf O O O Hf Hf O O O Hf O Hf O Hf O O O Hf O Hf O Hf O O O Hf O O Hf O O Hf O Hf O O O Hf O O La Hg La La La O Hg O O O O Hg O O Hg O O O", "tags": "011101101001001000001100111100000101100011010011010001100011010011011000122121121211212112122221111211222212211222212111211221121211122122112122111111111111111111", "positions_angstrom": [[3.617, 1.126, 7.217], [0.069, 2.152, 11.186], [8.024, 0.718, 11.631], [8.036, 0.866, 10.024], [2.63, 7.328, 5.39], [6.519, 6.077, 12.177], [3.102, 1.713, 11.341], [6.095, 4.151, 5.627], [5.934, 6.465, 13.593], [1.507, 3.139, 6.013], [9.418, 0.23, 5.844], [1.718, 8.187, 9.721], [2.141, 4.634, 5.774], [0.182, 6.115, 5.836], [6.143, 2.894, 9.975], [10.441, 2.784, 5.68], [6.279, 2.517, 5.817], [1.749, 6.162, 6.166], [7.219, 9.412, 6.696], [8.988, 1.961, 7.767], [3.286, 0.237, 11.92], [9.544, 1.224, 12.126], [2.459, 2.173, 5.116], [8.832, 9.543, 6.796], [6.52, 4.401, 12.084], [4.324, 8.658, 10.736], [10.074, 8.455, 11.284], [6.635, 5.029, 18.238], [9.32, 8.074, 6.4], [2.61, 7.685, 8.486], [4.846, 8.746, 6.157], [6.202, 2.205, 7.416], [6.778, 5.261, 6.618], [2.713, 10.248, 19.104], [9.443, 6.507, 6.772], [0.081, 1.36, 9.763], [6.857, 1.718, 12.18], [1.699, 2.822, 7.608], [9.465, 6.393, 8.403], [7.808, 2.2, 5.366], [8.781, 8.273, 12.315], [5.76, 6.492, 10.77], [3.26, 8.761, 5.933], [1.004, 6.19, 11.351], [5.09, 1.649, 5.101], [9.194, 1.832, 6.142], [2.97, 1.666, 9.732], [3.616, 9.149, 12.118], [9.324, 9.931, 8.295], [10.323, 5.188, 15.011], [3.969, 6.852, 8.799], [2.619, 8.9, 7.411], [6.53, 4.688, 8.117], [9.413, 8.324, 13.777], [5.954, 2.966, 11.573], [3.077, 2.262, 8.244], [6.088, 8.315, 7.063], [6.265, 6.781, 6.573], [1.057, 7.789, 11.129], [1.569, 2.11, 11.858], [3.602, 1.123, 5.586], [4.34, 2.669, 11.838], [8.343, 5.433, 6.273], [1.749, 6.509, 7.774], [7.874, 9.664, 12.084], [7.988, 6.872, 11.973], [5.746, 3.326, 8.494], [9.244, 0.894, 8.956], [5.074, 7.567, 9.801], [5.972, 8.356, 8.696], [3.092, 10.142, 5.083], [4.138, 3.494, 8.344], [2.29, 0.695, 14.96], [0.254, 8.393, 21.889], [0.302, 10.144, 23.844], [3.792, 7.722, 19.241], [1.668, 10.142, 22.369], [4.361, 2.041, 17.76], [4.159, 3.017, 20.075], [6.917, 3.135, 22.388], [0.062, 8.209, 19.714], [5.506, 1.39, 21.899], [5.46, 4.724, 19.778], [9.476, 10.192, 20.112], [9.509, 4.886, 23.48], [2.057, 8.518, 12.224], [8.361, 10.14, 23.909], [10.508, 5.019, 19.668], [1.397, 3.281, 20.224], [8.028, 4.885, 22.101], [6.363, 10.39, 15.557], [6.917, 6.636, 22.387], [3.104, 10.14, 23.903], [8.363, 6.64, 23.909], [1.668, 3.141, 22.366], [6.736, 10.257, 20.237], [5.402, 8.537, 19.836], [1.374, 4.877, 18.124], [10.031, 1.516, 15.053], [6.92, 10.137, 22.383], [1.624, 9.648, 20.15], [6.644, 3.013, 15.536], [5.547, 3.136, 23.86], [5.502, 4.885, 21.901], [1.667, 6.642, 22.369], [2.783, 8.393, 22.085], [9.986, 3.633, 11.148], [8.032, 8.387, 22.096], [9.507, 8.388, 23.479], [5.756, 1.588, 16.469], [2.728, 9.818, 17.561], [5.503, 8.381, 21.9], [8.362, 3.135, 23.913], [9.509, 1.389, 23.478], [5.548, 6.634, 23.86], [8.156, 10.143, 18.644], [0.252, 4.891, 21.888], [5.5, 1.567, 19.733], [0.362, 9.529, 15.735], [0.972, 7.695, 17.967], [0.304, 3.142, 23.845], [2.698, 3.273, 18.575], [6.691, 3.118, 20.258], [4.25, 4.89, 23.481], [5.546, 10.138, 23.85], [2.687, 6.627, 18.037], [1.349, 6.591, 20.248], [2.786, 1.39, 22.083], [9.212, 6.646, 20.036], [4.25, 8.389, 23.481], [3.87, 4.982, 18.558], [9.08, 8.441, 18.138], [0.041, 1.534, 19.734], [2.781, 4.894, 22.085], [0.303, 6.64, 23.846], [1.36, 0.527, 16.651], [0.256, 1.395, 21.887], [4.252, 1.388, 23.48], [6.858, 1.209, 18.057], [9.595, 3.184, 19.244], [8.034, 1.388, 22.093], [7.767, 6.662, 18.471], [3.105, 3.141, 23.896], [3.105, 6.643, 23.9], [10.01, 3.492, 16.659], [7.001, 4.988, 15.714], [9.985, 7.408, 16.072], [0.778, 10.348, 13.661], [5.291, 7.98, 15.339], [1.55, 2.592, 16.944], [8.287, 0.564, 15.212], [9.864, 0.832, 17.878], [9.365, 5.537, 17.788], [7.469, 6.902, 16.257], [4.358, 8.887, 13.462], [0.398, 5.554, 13.176], [6.417, 6.678, 20.202], [3.531, 6.972, 16.328], [9.785, 4.939, 9.66], [4.2, 10.357, 19.743], [1.968, 1.223, 18.971], [6.607, 8.557, 18.258]]}, "run_times": ["melt and quench of 2 cells with the learned potential PET-MAD, 64 runs (162 atoms): 2,483 to 5,645 s each on 4 vCPUs (AMD EPYC, Intel Xeon).", "r²SCAN relaxation, 117 runs (162 atoms): 129 to 1,489 s each on 16 vCPUs (AMD EPYC, Intel Xeon).", "HSE06 single point, 3 runs (162 atoms): 426 to 849 s each on 16 vCPUs (AMD EPYC, Intel Xeon)."]}